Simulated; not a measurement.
{"formula": "MnScInS3", "space_group": "Cmcm", "property": "electric field gradients and quadrupole couplings", "method": {"name": "r²SCAN", "program": "dft", "known_error": "In our tests on 74 crystals, none a known magnet or with a U, 83 quadrupole couplings lay typically 10% from the measured ones, but small ones can be far off, and in four salts with nearly degenerate d orbitals Fe's Mössbauer splittings were mostly 1.6 to 3 times too large."}, "notes": ["The gradients are for atoms at rest. Vzz is the tensor's principal value of largest size. A coupling is the size of eQVzz/h, for the isotope's tabulated quadrupole moment Q (Stone, IAEA, INDC(NDS)-0833, 2021). A site's number counts its element's sites in the structure's order.", "Spin–orbit coupling is left out, which can move the gradients at and beside In. In our tests it moved some heavy elements' by next to nothing, and Bi's in Bi₂Se₃ by over half.", "The gradients are those of the magnetic state, whose order, uneven filling of the orbitals or slight distortion can give a site a gradient or an asymmetry that the structure's symmetry forbids. Where it makes a site's atoms differ, the largest is given. An NQR line leaves out the hyperfine field of that order, which would split it.", "The remaining notes are on the crystal's structure and ground state.", "r²SCAN can choose the wrong magnetic order, or give one to a crystal that really has none."], "caution": "The crystal's structure or ground state is in some doubt; see the notes after the results.", "values": {"sites": {"Mn": {"Vzz_1e21_V_per_m2": -7.1, "asymmetry": 0.04, "isotope": "55Mn", "quadrupole_coupling_size_MHz": 56.7, "highest_NQR_line_MHz": 17.0}, "Sc": {"Vzz_1e21_V_per_m2": 2.67, "asymmetry": 0.2, "isotope": "45Sc", "quadrupole_coupling_size_MHz": 14.2, "highest_NQR_line_MHz": 3.03}, "In": {"Vzz_1e21_V_per_m2": -3.13, "asymmetry": 0.33, "Vzz_axis": "along b", "isotope": "115In", "quadrupole_coupling_size_MHz": 58.5, "highest_NQR_line_MHz": 9.66}, "S1": {"Vzz_1e21_V_per_m2": -2.26, "asymmetry": 0.63, "isotope": "33S", "quadrupole_coupling_size_MHz": 3.79, "highest_NQR_line_MHz": 2.02}, "S2": {"Vzz_1e21_V_per_m2": 3.42, "asymmetry": 0.07, "isotope": "33S", "quadrupole_coupling_size_MHz": 5.74, "highest_NQR_line_MHz": 2.87}}}, "structure": {"cell": {"a": 3.764, "b": 13.744, "c": 10.255}, "sites": [["Mn", "4c", 0, 0.4275, 0.25], ["Sc", "4a", 0, 0, 0], ["In", "4c", 0, 0.7163, 0.25], ["S", "4c", 0, 0.0414, 0.25], ["S", "8f", 0, 0.373, 0.0347]], "relaxed_in": "r²SCAN", "starting_structure": "a calculated one from the Alexandria database"}, "ground_state": {"method": "r²SCAN", "program": "dft", "energy_above_hull_meV_per_atom": 93, "magnetic_order": "antiferromagnetic"}, "notes_on_the_results": {"notes": ["By Löwdin's projections, In's p orbital along the axis of Vzz holds 0.39 electrons, and the two across it 0.32 each on average. These counts move charge from anions to cations, so they compare only between sites with like neighbours, and to about 0.03 electron. In our tests an imbalance of under 0.2 electron followed the gradient poorly.", "The remaining notes are on the crystal's structure and ground state.", "Without a U, the gap in r²SCAN of a compound with moments on an open d shell can be several times too narrow."]}, "run_times": {"this_property": ["r²SCAN single point with electric field gradients (24 atoms, 90 k-points, spin-polarised): 32 s on 16 vCPUs (AMD EPYC).", "r²SCAN single point (24 atoms, 90 k-points, spin-polarised): 35 s on 16 vCPUs (AMD EPYC).", "Together these used 18 vCPU-minutes."]}}